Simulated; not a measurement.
{"formula": "LiYI4", "space_group": "P2/m", "property": "refractive index and optical absorption", "method": {"name": "r²SCAN with spin–orbit coupling, by independent particles, with the shift that would give HSE06's gap without the coupling, and without excitons, local fields or phonons", "program": "dft", "known_error": "In our tests it missed 15 measured gaps of compounds of Tl, Pb or Bi by 0.4 eV on average, mostly too low, and eight refractive indices were 4% too high."}, "notes": ["Each transition is smeared by 0.1 eV, which limits how well an onset is placed.", "Local fields would lower the index and the absorption most for light polarised perpendicular to its layers. In our tests on four layered semiconductors, that index less the one within the layers was 0.2 to 0.6 too high, so a large birefringence may be half the real one, and a small one many times too small or of the wrong sign.", "The onsets share the error of HSE06's gap. In our tests on 150 semiconductors to which it gave 1 to 4 eV, HSE06 missed the measured gap by 0.3 eV on average, and was up to about 1 eV too narrow in ionic ones.", "The remaining notes are on the crystal's structure and ground state.", "The gap of a halide in r²SCAN+rVV10 is typically 25 to 35% too narrow, by our tests.", "With spin–orbit coupling a gap in r²SCAN+rVV10 is usually too narrow, so it needn't be nearer the real one than the gap without."], "caution": "Some of these results are doubtful; see the notes after them.", "structure": {"cell": {"a": 7.384, "b": 4.311, "c": 7.351, "beta": 108.86}, "sites": [["Li", "1a", 0, 0, 0], ["Y", "1e", 0.5, 0.5, 0], ["I", "2m", 0.2533, 0, 0.7424], ["I", "2n", 0.2414, 0.5, 0.2382]], "relaxed_in": "r²SCAN+rVV10", "starting_structure": "a calculated one from the Alexandria database"}, "values": {"refractive_index_at_long_wavelengths": 2.06, "electronic_permittivity": 4.26, "refractive_index_at_589_nm": 2.15, "refractive_index_at_589_nm_by_polarisation": {"at 44° from c": 2.1, "along b": 2.15, "at 26° from a": 2.2}, "birefringence_at_long_wavelengths": 0.072, "birefringence_at_589_nm": 0.092, "abbe_number": null, "onset_of_direct_absorption_at_1_per_μm_eV": 3.75, "onset_above_band_gap_eV": 1.03, "onset_of_direct_absorption_at_10_per_μm_eV": 4.05, "direct_absorption_at_589_nm_per_μm": 0, "efficiency_of_an_ideal_solar_cell_0.5_μm_thick_by_direct_absorption_percent": 2.9}, "ground_state": {"method": "r²SCAN+rVV10", "program": "dft", "energy_above_hull_meV_per_atom": 10, "magnetic_order": "none"}, "notes_on_the_results": {"notes": ["Every transition is moved up by 0.55 eV, which without the coupling would make the least direct gap 3.01 eV, as in HSE06. The coupling narrows r²SCAN's least direct gap by 0.30 eV, to 2.16 eV, which the shift makes 2.72 eV. It narrows r²SCAN's band gap by 0.30 eV, and the same change turns the 3.01 eV in HSE06 into 2.72 eV.", "Direct absorption that is under 1 per μm, but can still matter in a thick piece, begins at the least direct gap of 2.72 eV.", "Some polarisation reaches 1 per μm at 2.94 eV, but from 3.40 to 3.68 eV none does, and only at 3.84 eV do they all. The first polarisation lies along b and the last at 23° from c, 90° apart. In between, the strongest absorption falls back to 0.65 per μm, at 3.54 eV.", "Up to 10 eV, the mean ε₂, smoothed by 0.1 eV, has peaks of 4.1 at 4.4 eV and 6.9 at 7.5 eV.", "The mean index rises by 0.0738 from 656 to 486 nm, for an Abbe number of 15.6, which doesn't count, since the crystal absorbs at or near those wavelengths.", "Sunlight (AM1.5G) offers 3.8 mA/cm² above the band gap of 2.72 eV, of which a film 500 nm thick on a mirror, with no reflection at its front, absorbs 1.3. With only the radiative loss of a perfect absorber with that gap, a film's efficiency would be 2.9%.", "Without the coupling, by the same functional and shift, absorption would reach 1 per μm at 3.98 eV, which is 0.97 eV above its band gap of 3.01 eV; the index at 589 nm would be 2.14; the Abbe number would be 17.0; a film's efficiency would be 1.4%.", "A weaker band lies below the main absorption, and the onset at 1 per μm may be either's."]}, "run_times": {"this_property": ["r²SCAN single point, 2 runs (6 atoms): 7 s (48 k-points) and 9 s (180 k-points) on 4 vCPUs.", "r²SCAN single point with band energies, 3 runs (6 atoms, 48 k-points): from 6 s (bands at 8 k-points) to 25 s (bands at 111 k-points) on 4 vCPUs, summing to 41 s.", "HSE06 single point with band energies (6 atoms, 48 k-points, bands at 6 k-points): 14 s on 16 vCPUs (AMD EPYC).", "r²SCAN+SOC single point with band energies (6 atoms, 48 k-points, with a search for the band edges over many further k-points): 6 s on 16 vCPUs (AMD EPYC).", "r²SCAN+SOC single point with independent-particle optics (6 atoms, 80 k-points, 2,160-point k-mesh for the optics, 168 bands): 3.9 min on 16 vCPUs (AMD EPYC).", "r²SCAN single point with independent-particle optics (6 atoms, 80 k-points, 2,160-point k-mesh for the optics, 84 bands): 39 s on 16 vCPUs (AMD EPYC).", "r²SCAN single point with independent-particle optics (6 atoms, 80 k-points, 84 bands, k·p interpolation between the k-points): 87 s on 4 vCPUs (Intel Xeon).", "Together these used 88 vCPU-minutes."]}}